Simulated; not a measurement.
{"formula": "IrGe4", "space_group": "P3_121", "property": "lattice thermal conductivity", "of": {"temperature_K": 600}, "method": {"name": "the phonons' Boltzmann equation with three-phonon, four-phonon and isotope scattering but none by electrons, and wave-like tunnelling between branches, on forces from r²SCAN", "program": "The DFT code, phono3py 4.13 and FourPhonon 1.3, with our own scripts for the force constants", "known_error": "In our test on six metals, against the lattice's part in published calculations that have the electrons' scattering, three came within 15% and three were about 2 to 4 times too high, and four carbides and nitrides that we checked for their high values were 4 to 9 times too high."}, "notes": ["The conductivity is a mean over directions, for the perfect lattice as it is at 0 K, whether or not that survives to this temperature.", "The force constants were fitted to the forces in 92 randomly displaced supercells, without the long-range forces of Born charges, which need a gap.", "In r²SCAN the crystal has no gap, or one of under 0.1 eV. Heat that electrons carry, which is most of a good metal's, is left out, and so is their scattering of phonons. In our test, InAs, InSb and black phosphorus, whose calculated gaps are under 0.1 eV, came within 13% of their measured conductivities. Cu, TiC and θ-TaN came within 15% of the lattice's part in published calculations that have that scattering, but W was 4 times as high. Al was about 2 to 3.5 times as high as published even without it. TiN, HfN, TaC and NbC, which were checked for their high values, were 4 to 9 times as high as published lattice parts.", "The strongest bonds set the cubic forces' share, which says little of a loosely held atom.", "The carriers' medians are weighted by the heat that each mode carries, and that of the free path needn't be the product of the other two. These medians follow whichever modes still carry the heat, so more scattering can raise them.", "Branches are counted from the lowest at each wavevector.", "The phonons' mesh has 567 wavevectors, and a listed mode's share of the heat is that of all its equivalent wavevectors together. The modes nearest Γ also stand for the longer waves that the mesh misses, so their shares, and those of the lowest frequencies, depend on the mesh.", "Tunnelling between branches is in the conductivity, and is left out of the shares of the heat and of the medians. Tunnelling isn't calculated again for any figure in grains, with one isotope or without four-phonon scattering.", "The grains' walls are taken to scatter every phonon.", "The heat capacity and the diffusivity too are the vibrations' alone.", "The supercells' electrons are smeared by 0.2 eV, which weakens any anomaly that comes from the Fermi surface.", "Wavevectors q are in the reciprocal axes of the conventional cell.", "The values leave out spin–orbit coupling."], "structure": {"cell": {"a": 6.233, "c": 7.805}, "sites": [["Ir", "3a", 0.3172, 0, "1/3"], ["Ge", "3b", 0.0742, 0, "5/6"], ["Ge", "3b", 0.6156, 0, "5/6"], ["Ge", "6c", 0.2194, 0.4811, 0.9501]], "relaxed_in": "r²SCAN", "starting_structure": "a calculated one from the Materials Project"}, "values": {"conductivity_W_per_m_K": 2.3, "conductivity_by_axis_W_per_m_K": {"a": 2.2, "b": 2.2, "c": 2.5}, "isotopically_pure_conductivity_W_per_m_K": 2.3, "conductivity_in_100_nm_grains_W_per_m_K": 1.6, "lattice_thermal_diffusivity_mm2_per_s": 0.98, "isochoric_heat_capacity_MJ_per_m3_K": 2.33, "heat_carriers": {"median_free_path_nm": 38, "median_speed_km_per_s": 2.5, "median_lifetime_ps": 11, "percent_of_heat_capacity_that_carries_half_the_heat": 0.41}, "frequency_below_which_heat_is_carried_cm-1": {"50%": 42, "90%": 82}, "percent_of_heat_by_frequency_cm-1": {"0 to 20": 11, "20 to 40": 37, "40 to 60": 26, "60 to 80": 15, "80 to 100": 4, "100 to 120": 2, "120 to 140": 2, "over 140": 4}, "percent_of_heat_by_branch": {"1": 35, "2": 25, "3": 29, "4": 1, "5": 2, "6": 0, "7 to 45": 8}, "modes_that_carry_the_most_heat": [{"branch": 3, "at": "q = (1/9, 0, 0)", "equivalent_wavevectors": 6, "frequency_cm-1": 32, "speed_km_per_s": 4.6, "lifetime_ps": 23, "percent_of_heat": 7.3}, {"branch": 1, "at": "q = (1/9, 0, 0)", "equivalent_wavevectors": 6, "frequency_cm-1": 17, "speed_km_per_s": 2.5, "lifetime_ps": 56, "percent_of_heat": 5.5}, {"branch": 3, "at": "q = (0, 0, 1/7)", "equivalent_wavevectors": 2, "frequency_cm-1": 30, "speed_km_per_s": 4.8, "lifetime_ps": 39, "percent_of_heat": 4.4}, {"branch": 2, "at": "q = (1/9, 0, 1/7)", "equivalent_wavevectors": 6, "frequency_cm-1": 25, "speed_km_per_s": 2.7, "lifetime_ps": 44, "percent_of_heat": 4.1}, {"branch": 1, "at": "q = (0, 1/9, 1/7)", "equivalent_wavevectors": 6, "frequency_cm-1": 26, "speed_km_per_s": 2.7, "lifetime_ps": 36, "percent_of_heat": 3.5}, {"branch": 3, "at": "q = (0, 1/9, 1/7)", "equivalent_wavevectors": 6, "frequency_cm-1": 43, "speed_km_per_s": 4.5, "lifetime_ps": 13, "percent_of_heat": 3.3}, {"branch": 2, "at": "q = (1/9, 0, 0)", "equivalent_wavevectors": 6, "frequency_cm-1": 20, "speed_km_per_s": 2.9, "lifetime_ps": 25, "percent_of_heat": 3.1}, {"branch": 1, "at": "q = (1/9, 0, 1/7)", "equivalent_wavevectors": 6, "frequency_cm-1": 23, "speed_km_per_s": 2.5, "lifetime_ps": 40, "percent_of_heat": 3.1}], "heat_capacity_weighted_anharmonic_linewidth_percent_of_frequency": 2.9, "cubic_forces_at_classical_thermal_displacements_percent_of_harmonic": 25, "four_phonon_percent_of_heat_carrying_phonons_scattering": 9, "tunnelling_percent_of_conductivity": 12}, "ground_state": {"method": "r²SCAN", "program": "dft", "energy_above_hull_meV_per_atom": 38, "magnetic_order": "none"}, "notes_on_the_results": {"notes": ["The conductivity would be 9% higher without four-phonon scattering, and unchanged in the relaxation-time approximation.", "Our own correction for the longest sound waves, which phono3py's mesh samples poorly, gives 15% of the conductivity.", "A separate calculation of its harmonic spectrum, by frozen waves, found no imaginary mode at its own wavevectors."]}, "run_times": {"this_property": ["Drawing of randomly displaced supercells: 2 s on 4 vCPUs (AMD EPYC).", "r²SCAN single point, 96 runs: from 16 s (45 atoms, 16 k-points) to 2.8 min (75 atoms, 48 k-points) on 16 vCPUs, summing to 90 min.", "phono3py and FourPhonon, phonon Boltzmann transport with three-phonon scattering and randomly sampled four-phonon processes, after a fit of force constants to given forces (15 atoms, 567 three-phonon q-points): 5.7 min on 16 vCPUs (AMD EPYC).", "Together these used 26 vCPU-hours."]}}